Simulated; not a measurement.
{"formula": "Ti3Fe2Sn3", "space_group": "P-62m", "property": "magnetic ordering temperature, exchange couplings and magnons", "method": {"name": "r²SCAN linear response, with a classical Monte Carlo", "program": "The DFT code and UppASD 6.0.2"}, "notes": ["The spins are turned slightly, with all the electrons free to relax, and the energy is mapped on E = −Σ J e·e over pairs of unit vectors, so a positive J favours parallel spins.", "The Curie–Weiss temperature is much rougher than an ordering temperature, and can have the wrong sign where couplings compete.", "A coupling's neighbours are the number of such pairs that an atom of its first site has, on average.", "The values leave out spin–orbit coupling.", "The remaining notes are on the crystal's structure and ground state.", "r²SCAN puts the magnetic metals Cr, Fe and Co too low in energy beside many of their compounds, so one that has been made can seem unstable, most of all where that element is among its competing phases.", "r²SCAN can give a metal moments that are too large, or that the real one lacks, and can choose the wrong order."], "caution": "Some of these results are doubtful; see the notes after them.", "structure": {"cell": {"a": 7.111, "c": 3.138}, "sites": [["Ti", "3f", 0.4027, 0, 0], ["Fe", "2d", "1/3", "2/3", 0.5], ["Sn", "3g", 0.7432, 0, 0.5]], "relaxed_in": "r²SCAN", "starting_structure": "a calculated one from the Alexandria database"}, "values": {"neel_temperature_K": 465, "mean_field_temperature_K": 605, "curie_weiss_temperature_K": -114, "model_keeps_the_order": true, "magnon_bandwidth_meV": 350, "fastest_magnon_speed_km_per_s": 110, "slowest_magnon_speed_km_per_s": 77, "mean_spins_with_what_they_induce_μB": {"Fe": 1.12}, "chief_couplings": [{"pair": "Fe–Fe", "distance_Å": 3.14, "neighbours": 2, "spins": "parallel", "J_meV": 22.9}, {"pair": "Fe–Fe", "distance_Å": 4.11, "neighbours": 3, "spins": "opposed", "J_meV": -15.5}, {"pair": "Fe–Fe", "distance_Å": 5.17, "neighbours": 6, "spins": "opposed", "J_meV": -6.5}, {"pair": "Fe–Fe", "distance_Å": 6.28, "neighbours": 2, "spins": "parallel", "J_meV": 12.9}, {"pair": "Fe–Fe", "distance_Å": 7.5, "neighbours": 6, "spins": "opposed", "J_meV": 0.8}, {"pair": "Fe–Fe", "distance_Å": 8.79, "neighbours": 6, "spins": "opposed", "J_meV": -1.2}]}, "ground_state": {"method": "r²SCAN", "program": "dft", "energy_above_hull_meV_per_atom": 95, "magnetic_order": "antiferromagnetic"}, "notes_on_the_results": {"notes": ["In this calculation it is a metal.", "All of one atom's couplings add up to: Fe +157 meV. In such a sum each counts as positive where it favours this order. The model fades them out between 12 and 24 Å, and each sum is of the faded ones, though the chief couplings are given whole. In the model, parallel spins lie 93 meV per spin above this order, with the structure held.", "In the model this order is stable against every small turn, so no spiral, canting or other order lies lower.", "Moments this small change their size as they turn, which the model leaves out, so the temperatures may be wrong by a factor of two or more.", "The magnons are from linear spin-wave theory without anisotropy. The higher magnons would be broadened by the electrons' spin flips. The model holds these small moments at a fixed size, so its magnons may be far off.", "The response is on a k-mesh of 784 points, with a smearing of 0.1 eV.", "A metal's distant couplings converge slowly. In our test on 142 metals of up to 16 atoms, by the force theorem, a k-mesh 1.5 times as fine, with the couplings faded out by 36 Å, changed the mean-field temperature by a median 1%. It changed those stiffnesses and magnon speeds that we would give as values by a median 3%, and one in ten by over 14%, and it reversed the order's stability against small turns in 9 of the metals."]}, "run_times": {"this_property": ["r²SCAN single point (8 atoms, 144 k-points, spin-polarised, light settings): 23 s on 4 vCPUs (Intel Xeon).", "r²SCAN single point with exchange couplings (8 atoms, 784 k-points, spin-polarised): 8.7 min on 8 vCPUs (Intel Xeon).", "UppASD, classical Heisenberg Monte Carlo temperature scan with the model's ground state and spin waves (2 spins and 848 couplings per cell, supercells of some thousands of spins): 6.2 min on 2 vCPUs (AMD EPYC).", "Together these used 84 vCPU-minutes."]}}